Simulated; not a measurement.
{"material": "TiNi on c-BN(110)", "family": "contacts to nitride semiconductors", "design": {"semiconductor": "c-BN", "face": "(110)", "contact": "TiNi"}, "name": "TiNi on c-BN(110)", "semiconductor": "c-BN", "semiconductor_face": "(110)", "contact": "TiNi", "contact_structure": "relaxed from COD 9010010", "contact_space_group": "P2_1/m", "spin": "none, so any magnetic order is left out", "terminating_element": null, "segregated_element": null, "method": "Periodic cells of alternating semiconductor and contact, each with two interfaces and its own orientation of the contact, which takes the strain. The learned potential PET-MAD chose each cell's endings and arrangement. Our DFT code then relaxed all but the semiconductor's middle in r²SCAN (PAW, 480 eV). A barrier joins r²SCAN's Fermi level to the bulk's HSE06 band edges through the electrostatic potential in that middle, with spin–orbit coupling in the valence edge. It and the interface energy are means of the cell's two interfaces. The interface energy is against the bulk semiconductor and the strained contact, whose strain energy is the learned potential's, at the chemical potentials given, which are in the middle of any range that is left free, and against the pure element for any added atoms. That with no reservoir has each cell at the potentials that favour it least, of those that the two crystals allow. A relaxation has settled once its forces are under 0.12 eV/Å and the next step promises under 0.03 eV, or once they are under 0.35 eV/Å and two steps have gained under 0.03 eV.", "check_against_measurements": {"summary": "This method failed its comparison with measurements on such contacts. Against published electron barriers of 13 contacts on GaN and AlN, it was 1.16 eV off (root mean square), though studies of n-type and p-type layers differ by more than that among themselves. Within one study, the difference between two contacts was 1.00 eV off, which is worse than the 0.42 eV of predicting none. AlGaN₂, BN, most compounds and interface energies are unchecked. That comparison came before the search was made to favour stoichiometric faces, and a rerun of most of its cases was still worse than predicting none. The calculated gaps of GaN and AlN are 3.15 and 5.61 eV, against a measured 3.43 (Liu et al., MRS Proceedings) and 6.02 (Physical Review B 82, 075208, 2010). So these values are this method's, and aren't known to be a real contact's.", "properties": {}}, "notes": ["every interface is clean and at 0 K; the search lets the outer 3 to 4 Å of each crystal mix, which for a reactive metal can take up most or all of the contact, as that may be only 11 Å thick", "the search is short and can miss the lowest arrangement, and the barriers have no image lowering or band bending", "the k-mesh is shifted to leave out the zone's centre, so states at a band's very edge aren't sampled; a negative barrier means that the Fermi level lies in the band, and its size is rough", "VASP supplied the band edges' small steps from the k-mesh to the true extrema, and the spin–orbit shift", "in choosing the cells, any more or less N than a stoichiometric face has was priced at whichever end of the semiconductor's range of chemical potentials favours it least"], "electron_barrier_eV": 3.18, "hole_barrier_eV": 2.6, "hse06_band_gap_eV": 5.78, "interface_energy_J_per_m2": 2.75, "interface_energy_with_no_reservoir_J_per_m2": 3.11, "values_are": "means over the cells", "cells_without_a_result": 0, "barrier_standard_error_eV": 0.16, "barrier_standard_error_is": "from the 0.27 eV by which such a contact's cells usually scatter", "chemical_potentials_against_the_elements_eV": {"B": -1.32, "N": -1.32, "Ti": -0.41, "Ni": -0.41}, "cells": [{"contact_face": "(011)", "contact_strains_percent": [1.9, 1.6], "area_angstrom2": 55.4, "formula": "B89N90Ni24Ti30", "electron_barrier_eV": 3.3, "hole_barrier_eV": 2.48, "interface_energy_J_per_m2": 2.67, "rough_electron_barriers_at_the_semiconductors_upper_and_lower_faces_from_the_field_in_its_middle_eV": [3.23, 3.38], "k_mesh": [4, 4, 1], "largest_force_eV_per_angstrom": 0.182, "relaxation_settled": true, "thickest_mixed_layer_angstrom": 0.3, "contact_atoms": 54, "contact_atoms_over_3.6_angstrom_from_the_semiconductors": 32, "structure_from_the_learned_potential": {"lattice_angstrom": [[2.555, 7.227, 0.0], [-7.665, 0.0, 0.0], [1.475, -0.414, 32.976]], "species": ["Ti", "Ti", "Ti", "Ti", "Ti", "Ti", "Ni", "Ni", "Ni", "Ni", "Ni", "Ni", "Ti", "Ti", "Ti", "Ti", "Ti", "B", "Ti", "N", "N", "N", "N", "N", "B", "B", "N", "B", "B", "B", "N", "N", "B", "B", "N", "B", "N", "B", "N", "B", "B", "N", "B", "N", "N", "N", "B", "N", "N", "B", "B", "B", "N", "B", "B", "N", "B", "B", "B", "B", "N", "N", "N", "N", "B", "N", "B", "N", "B", "B", "N", "B", "B", "B", "N", "N", "N", "N", "N", "N", "N", "N", "N", "N", "B", "B", "B", "B", "B", "B", "N", "N", "N", "N", "N", "N", "B", "B", "B", "B", "B", "B", "N", "N", "N", "N", "N", "N", "B", "B", "B", "B", "B", "B", "N", "N", "N", "N", "N", "N", "B", "B", "B", "B", "B", "B", "N", "N", "N", "N", "N", "N", "B", "B", "B", "B", "B", "B", "N", "N", "N", "N", "N", "N", "B", "B", "B", "B", "B", "B", "B", "N", "B", "N", "N", "B", "B", "N", "N", "B", "N", "B", "B", "N", "B", "B", "N", "B", "N", "N", "N", "B", "N", "B", "B", "N", "N", "N", "B", "B", "B", "N", "N", "B", "B", "N", "B", "B", "B", "N", "B", "N", "N", "N", "B", "N", "N", "Ti", "Ti", "Ti", "Ti", "Ti", "Ti", "Ni", "Ni", "Ni", "Ni", "Ni", "Ni", "Ti", "Ti", "Ti", "Ti", "Ti", "Ti", "Ni", "Ni", "Ni", "Ni", "Ni", "Ni", "Ti", "Ti", "Ti", "Ti", "Ti", "Ti", "Ni", "Ni", "Ni", "Ni", "Ni", "Ni"], "cartesian_positions_angstrom": [[-0.559, 1.815, -14.495], [-4.237, 6.538, -14.473], [-2.141, 4.184, -14.206], [-0.928, 7.02, -14.226], [1.034, 4.645, -14.076], [-5.175, 2.073, -13.939], [-4.305, 4.197, -13.018], [-2.863, 2.033, -12.808], [-1.383, 0.076, -12.852], [-2.671, 6.145, -12.736], [-0.569, 3.11, -12.515], [-6.767, 1.087, -12.211], [-0.053, 5.605, -11.581], [-4.916, 6.033, -11.483], [-5.933, 3.388, -11.344], [-4.597, 0.484, -11.233], [-2.635, 4.118, -11.209], [-0.43, 3.628, -10.661], [-1.463, 1.446, -10.398], [-5.129, 2.627, -9.576], [0.061, 2.772, -9.579], [0.006, 6.308, -9.582], [-2.528, 6.295, -9.574], [-2.648, 2.832, -9.57], [1.297, 5.475, -9.534], [-6.413, 1.855, -9.506], [-5.098, 6.316, -9.511], [-1.243, 5.435, -9.494], [-3.822, 5.481, -9.484], [-3.8, 1.918, -9.469], [-6.403, 0.88, -8.32], [1.286, 4.506, -8.302], [-5.11, 3.619, -8.283], [-5.107, -0.001, -8.284], [-1.292, 0.848, -8.285], [-2.542, 0.002, -8.288], [-3.827, 0.89, -8.292], [-2.544, 3.62, -8.275], [-3.841, 4.511, -8.274], [0.008, 3.611, -8.269], [-0.028, 0.006, -8.272], [-1.258, 4.505, -8.264], [-1.278, 1.787, -7.05], [-5.109, 2.706, -7.024], [0.0, 2.7, -7.024], [-2.557, 6.325, -7.02], [-6.389, 1.807, -7.009], [-2.552, 2.703, -7.015], [-0.003, 6.309, -7.016], [-3.827, 1.807, -7.004], [-3.84, 5.424, -6.992], [1.284, 5.419, -7.003], [-5.11, 6.318, -6.996], [-1.276, 5.415, -6.995], [-2.55, 0.004, -5.735], [-6.388, 0.905, -5.751], [-5.109, 3.62, -5.734], [-0.004, 3.61, -5.736], [-5.11, 0.004, -5.735], [-2.557, 3.61, -5.733], [-3.832, 0.908, -5.743], [-3.831, 4.517, -5.742], [1.273, 4.513, -5.75], [-1.274, 0.905, -5.745], [0.0, 0.004, -5.732], [-1.283, 4.514, -5.738], [-6.389, 1.812, -4.47], [-0.005, 6.33, -4.465], [-1.284, 1.812, -4.467], [-1.279, 5.428, -4.466], [-5.111, 2.712, -4.469], [-3.832, 1.811, -4.46], [1.273, 5.427, -4.47], [-3.832, 5.424, -4.465], [-0.004, 2.71, -4.47], [-2.558, 6.329, -4.465], [-2.561, 2.714, -4.466], [-5.111, 6.326, -4.466], [-1.278, 4.517, -3.194], [-3.832, 0.903, -3.194], [1.278, 4.517, -3.194], [-1.278, 0.903, -3.194], [-3.832, 4.517, -3.194], [-6.387, 0.903, -3.194], [-2.555, 0.0, -3.194], [-2.555, 3.613, -3.194], [-7.665, 0.0, -3.194], [0.0, 3.613, -3.194], [-5.11, 0.0, -3.194], [-5.11, 3.613, -3.194], [0.0, 6.323, -1.916], [-2.555, 2.71, -1.916], [-5.11, 6.323, -1.916], [0.0, 2.71, -1.916], [-2.555, 6.323, -1.916], [-5.11, 2.71, -1.916], [-1.278, 1.807, -1.916], [-1.278, 5.42, -1.916], [-6.387, 1.807, -1.916], [1.278, 5.42, -1.916], [-3.832, 1.807, -1.916], [-3.832, 5.42, -1.916], [-1.278, 0.903, -0.639], [-1.278, 4.517, -0.639], [-6.387, 0.903, -0.639], [1.278, 4.517, -0.639], [-3.832, 0.903, -0.639], [-3.832, 4.517, -0.639], [0.0, 3.613, -0.639], [0.0, 7.227, -0.639], [-5.11, 3.613, -0.639], [-5.11, 7.227, -0.639], [-2.555, 3.613, -0.639], [-2.555, 7.227, -0.639], [0.0, 2.71, 0.639], [0.0, 6.323, 0.639], [-5.11, 2.71, 0.639], [-5.11, 6.323, 0.639], [-2.555, 2.71, 0.639], [-2.555, 6.323, 0.639], [1.278, 5.42, 0.639], [-1.278, 1.807, 0.639], [-3.832, 5.42, 0.639], [-6.387, 1.807, 0.639], [-1.278, 5.42, 0.639], [-3.832, 1.807, 0.639], [1.278, 4.517, 1.916], [-1.278, 0.903, 1.916], [-3.832, 4.517, 1.916], [-6.387, 0.903, 1.916], [-1.278, 4.517, 1.916], [-3.832, 0.903, 1.916], [-7.665, 0.0, 1.916], [0.0, 3.613, 1.916], [-5.11, 0.0, 1.916], [-5.11, 3.613, 1.916], [-2.555, 0.0, 1.916], [-2.555, 3.613, 1.916], [-5.11, 6.323, 3.194], [0.0, 2.71, 3.194], [-2.555, 6.323, 3.194], [-5.11, 2.71, 3.194], [0.0, 6.323, 3.194], [-2.555, 2.71, 3.194], [-6.387, 1.807, 3.194], [1.278, 5.42, 3.194], [-3.832, 1.807, 3.194], [-3.832, 5.42, 3.194], [-1.278, 1.807, 3.194], [-1.278, 5.42, 3.194], [-0.004, 0.002, 4.452], [-3.835, 4.503, 4.466], [-2.558, 0.004, 4.461], [-1.284, 4.507, 4.469], [-1.281, 0.907, 4.472], [-2.557, 3.598, 4.463], [-5.108, 0.002, 4.464], [-3.835, 0.906, 4.477], [-6.39, 0.901, 4.466], [-5.11, 3.599, 4.458], [1.278, 4.504, 4.472], [-0.004, 3.601, 4.475], [-3.844, 5.424, 5.71], [-5.112, 6.316, 5.704], [-1.278, 5.412, 5.734], [1.278, 5.431, 5.714], [-0.012, 6.318, 5.745], [-6.395, 1.812, 5.726], [-2.563, 2.7, 5.745], [-2.558, 6.323, 5.754], [-5.112, 2.699, 5.743], [-3.828, 1.804, 5.752], [-0.004, 2.704, 5.772], [-1.288, 1.797, 5.783], [-0.03, 0.01, 6.953], [-3.848, 4.497, 6.999], [-1.282, 4.488, 7.006], [-6.404, 0.895, 7.012], [-2.548, 3.594, 7.004], [-2.55, 0.005, 7.002], [-5.112, 0.009, 7.025], [-1.288, 0.863, 7.032], [1.278, 4.518, 7.021], [-5.118, 3.598, 7.027], [0.001, 3.608, 7.051], [-3.824, 0.88, 7.075], [-3.878, 5.499, 8.152], [1.284, 5.539, 8.158], [-6.415, 1.865, 8.222], [-5.133, 6.333, 8.215], [-1.305, 5.394, 8.231], [-5.116, 2.647, 8.28], [-2.605, 2.809, 8.294], [-2.58, 6.277, 8.312], [-3.802, 1.879, 8.34], [-0.026, 6.229, 8.34], [0.108, 2.858, 8.392], [-1.209, 1.606, 9.072], [-2.846, 4.109, 9.833], [0.072, 4.338, 10.016], [-4.184, 6.855, 10.028], [-1.298, 6.883, 10.028], [-5.384, 2.31, 10.242], [-3.151, 1.699, 10.864], [-5.263, 4.686, 11.016], [0.963, 6.756, 11.1], [0.113, 1.341, 11.484], [-1.41, 3.336, 11.566], [-2.891, 5.614, 11.676], [-5.23, 0.675, 12.625], [-0.687, 5.621, 12.743], [0.954, 3.283, 12.727], [-3.708, 3.482, 12.784], [-5.142, 6.138, 13.008], [-1.977, 1.18, 12.931], [-1.292, 3.464, 14.049], [-2.918, 5.608, 14.112], [-7.427, 1.182, 14.024], [-5.241, 2.436, 14.515], [0.849, 4.848, 14.592], [-3.631, 0.126, 14.501], [-2.913, 2.306, 15.596], [-4.57, 4.681, 15.777], [1.193, 7.066, 15.678], [-1.369, 5.168, 15.962], [-5.856, 0.257, 15.719], [0.194, 2.712, 15.921], [0.915, 4.799, 17.089], [-3.653, 0.239, 17.008], [-5.098, 2.497, 17.011], [-2.934, 3.795, 17.522], [-4.951, 6.5, 17.511], [-1.487, 1.571, 17.566]]}, "structure_relaxed_in_r2scan": {"lattice_angstrom": [[2.555, 7.227, 0.0], [-7.665, 0.0, 0.0], [1.444, -0.385, 32.994]], "species": ["Ti", "Ti", "Ti", "Ti", "Ti", "Ti", "Ni", "Ni", "Ni", "Ni", "Ni", "Ni", "Ti", "Ti", "Ti", "Ti", "Ti", "B", "Ti", "N", "N", "N", "N", "N", "B", "B", "N", "B", "B", "B", "N", "N", "B", "B", "N", "B", "N", "B", "N", "B", "B", "N", "B", "N", "N", "N", "B", "N", "N", "B", "B", "B", "N", "B", "B", "N", "B", "B", "B", "B", "N", "N", "N", "N", "B", "N", "B", "N", "B", "B", "N", "B", "B", "B", "N", "N", "N", "N", "N", "N", "N", "N", "N", "N", "B", "B", "B", "B", "B", "B", "N", "N", "N", "N", "N", "N", "B", "B", "B", "B", "B", "B", "N", "N", "N", "N", "N", "N", "B", "B", "B", "B", "B", "B", "N", "N", "N", "N", "N", "N", "B", "B", "B", "B", "B", "B", "N", "N", "N", "N", "N", "N", "B", "B", "B", "B", "B", "B", "N", "N", "N", "N", "N", "N", "B", "B", "B", "B", "B", "B", "B", "N", "B", "N", "N", "B", "B", "N", "N", "B", "N", "B", "B", "N", "B", "B", "N", "B", "N", "N", "N", "B", "N", "B", "B", "N", "N", "N", "B", "B", "B", "N", "N", "B", "B", "N", "B", "B", "B", "N", "B", "N", "N", "N", "B", "N", "N", "Ti", "Ti", "Ti", "Ti", "Ti", "Ti", "Ni", "Ni", "Ni", "Ni", "Ni", "Ni", "Ti", "Ti", "Ti", "Ti", "Ti", "Ti", "Ni", "Ni", "Ni", "Ni", "Ni", "Ni", "Ti", "Ti", "Ti", "Ti", "Ti", "Ti", "Ni", "Ni", "Ni", "Ni", "Ni", "Ni"], "cartesian_positions_angstrom": [[-0.523, 1.783, -14.474], [-4.147, 6.521, -14.484], [-2.134, 4.161, -14.259], [-0.886, 7.006, -14.282], [1.054, 4.628, -14.1], [-5.089, 2.089, -13.958], [-4.292, 4.243, -13.055], [-2.826, 2.031, -12.841], [-1.359, 0.014, -12.925], [-2.565, 6.084, -12.756], [-0.46, 3.183, -12.582], [-6.724, 1.114, -12.314], [-0.062, 5.624, -11.601], [-4.859, 6.11, -11.523], [-5.846, 3.391, -11.357], [-4.584, 0.435, -11.163], [-2.635, 4.071, -11.23], [-0.377, 3.614, -10.688], [-1.438, 1.429, -10.372], [-5.118, 2.634, -9.598], [0.064, 2.763, -9.59], [0.004, 6.326, -9.605], [-2.536, 6.306, -9.563], [-2.646, 2.838, -9.584], [1.287, 5.467, -9.567], [-6.393, 1.863, -9.498], [-5.119, 6.326, -9.54], [-1.256, 5.449, -9.513], [-3.836, 5.473, -9.51], [-3.777, 1.91, -9.527], [-6.4, 0.896, -8.322], [1.281, 4.509, -8.319], [-5.106, 3.624, -8.306], [-5.103, 0.007, -8.298], [-1.287, 0.863, -8.292], [-2.543, 0.014, -8.299], [-3.82, 0.906, -8.295], [-2.546, 3.624, -8.303], [-3.842, 4.521, -8.291], [0.001, 3.616, -8.282], [-0.025, 0.012, -8.3], [-1.264, 4.515, -8.283], [-1.283, 1.801, -7.062], [-5.11, 2.715, -7.029], [0.001, 2.708, -7.026], [-2.555, 6.33, -7.017], [-6.389, 1.816, -7.02], [-2.554, 2.713, -7.026], [-0.006, 6.317, -7.019], [-3.828, 1.814, -7.021], [-3.841, 5.429, -7.012], [1.278, 5.427, -7.022], [-5.111, 6.324, -7.011], [-1.275, 5.423, -7.008], [-2.55, 0.006, -5.747], [-6.389, 0.912, -5.751], [-5.11, 3.622, -5.747], [-0.002, 3.61, -5.742], [-5.111, 0.01, -5.746], [-2.553, 3.615, -5.75], [-3.831, 0.909, -5.746], [-3.832, 4.521, -5.743], [1.274, 4.518, -5.749], [-1.277, 0.909, -5.75], [-0.004, 0.005, -5.746], [-1.276, 4.518, -5.739], [-6.384, 1.81, -4.468], [-0.001, 6.325, -4.471], [-1.282, 1.807, -4.472], [-1.278, 5.423, -4.466], [-5.108, 2.714, -4.474], [-3.831, 1.807, -4.468], [1.277, 5.424, -4.468], [-3.831, 5.424, -4.466], [-0.0, 2.706, -4.469], [-2.555, 6.329, -4.472], [-2.558, 2.714, -4.472], [-5.11, 6.325, -4.469], [-1.278, 4.517, -3.194], [-3.832, 0.903, -3.194], [1.278, 4.517, -3.194], [-1.278, 0.903, -3.194], [-3.832, 4.517, -3.194], [-6.387, 0.903, -3.194], [-2.555, 0.0, -3.194], [-2.555, 3.613, -3.194], [-7.665, 0.0, -3.194], [0.0, 3.613, -3.194], [-5.11, 0.0, -3.194], [-5.11, 3.613, -3.194], [0.0, 6.323, -1.916], [-2.555, 2.71, -1.916], [-5.11, 6.323, -1.916], [0.0, 2.71, -1.916], [-2.555, 6.323, -1.916], [-5.11, 2.71, -1.916], [-1.278, 1.807, -1.916], [-1.278, 5.42, -1.916], [-6.387, 1.807, -1.916], [1.278, 5.42, -1.916], [-3.832, 1.807, -1.916], [-3.832, 5.42, -1.916], [-1.278, 0.903, -0.639], [-1.278, 4.517, -0.639], [-6.387, 0.903, -0.639], [1.278, 4.517, -0.639], [-3.832, 0.903, -0.639], [-3.832, 4.517, -0.639], [0.0, 3.613, -0.639], [0.0, 7.227, -0.639], [-5.11, 3.613, -0.639], [-5.11, 7.227, -0.639], [-2.555, 3.613, -0.639], [-2.555, 7.227, -0.639], [0.0, 2.71, 0.639], [0.0, 6.323, 0.639], [-5.11, 2.71, 0.639], [-5.11, 6.323, 0.639], [-2.555, 2.71, 0.639], [-2.555, 6.323, 0.639], [1.278, 5.42, 0.639], [-1.278, 1.807, 0.639], [-3.832, 5.42, 0.639], [-6.387, 1.807, 0.639], [-1.278, 5.42, 0.639], [-3.832, 1.807, 0.639], [1.278, 4.517, 1.916], [-1.278, 0.903, 1.916], [-3.832, 4.517, 1.916], [-6.387, 0.903, 1.916], [-1.278, 4.517, 1.916], [-3.832, 0.903, 1.916], [-7.665, 0.0, 1.916], [0.0, 3.613, 1.916], [-5.11, 0.0, 1.916], [-5.11, 3.613, 1.916], [-2.555, 0.0, 1.916], [-2.555, 3.613, 1.916], [-5.11, 6.323, 3.194], [0.0, 2.71, 3.194], [-2.555, 6.323, 3.194], [-5.11, 2.71, 3.194], [0.0, 6.323, 3.194], [-2.555, 2.71, 3.194], [-6.387, 1.807, 3.194], [1.278, 5.42, 3.194], [-3.832, 1.807, 3.194], [-3.832, 5.42, 3.194], [-1.278, 1.807, 3.194], [-1.278, 5.42, 3.194], [-0.001, 0.006, 4.458], [-3.834, 4.514, 4.469], [-2.553, 0.002, 4.469], [-1.279, 4.512, 4.466], [-1.279, 0.905, 4.471], [-2.557, 3.608, 4.467], [-5.113, 0.005, 4.471], [-3.833, 0.901, 4.479], [-6.389, 0.909, 4.469], [-5.108, 3.608, 4.474], [1.278, 4.512, 4.471], [-0.001, 3.607, 4.476], [-3.839, 5.428, 5.728], [-5.105, 6.326, 5.714], [-1.282, 5.421, 5.731], [1.287, 5.43, 5.721], [-0.004, 6.314, 5.747], [-6.386, 1.816, 5.748], [-2.56, 2.705, 5.745], [-2.557, 6.328, 5.751], [-5.105, 2.707, 5.762], [-3.828, 1.805, 5.76], [-0.002, 2.71, 5.765], [-1.284, 1.804, 5.778], [-0.008, 0.027, 6.98], [-3.848, 4.511, 7.015], [-1.285, 4.507, 7.0], [-6.397, 0.911, 7.021], [-2.546, 3.606, 7.016], [-2.545, 0.01, 7.009], [-5.118, 0.018, 7.041], [-1.282, 0.86, 7.014], [1.294, 4.531, 7.024], [-5.107, 3.607, 7.058], [0.002, 3.632, 7.045], [-3.818, 0.874, 7.074], [-3.888, 5.491, 8.185], [1.292, 5.558, 8.145], [-6.421, 1.851, 8.275], [-5.132, 6.352, 8.229], [-1.306, 5.413, 8.215], [-5.09, 2.654, 8.309], [-2.601, 2.803, 8.277], [-2.578, 6.284, 8.315], [-3.778, 1.878, 8.328], [-0.022, 6.217, 8.357], [0.119, 2.884, 8.358], [-1.179, 1.592, 9.018], [-2.896, 4.082, 9.827], [0.111, 4.287, 9.98], [-4.17, 6.886, 10.044], [-1.326, 6.853, 10.05], [-5.328, 2.242, 10.26], [-3.069, 1.679, 10.877], [-5.224, 4.626, 11.029], [0.946, 6.689, 11.082], [0.008, 1.362, 11.414], [-1.406, 3.413, 11.582], [-2.897, 5.604, 11.672], [-5.198, 0.656, 12.597], [-0.679, 5.633, 12.764], [0.925, 3.248, 12.684], [-3.697, 3.514, 12.79], [-5.136, 6.124, 12.948], [-1.921, 1.22, 12.922], [-1.331, 3.473, 14.067], [-2.905, 5.642, 14.102], [-7.392, 1.129, 13.985], [-5.24, 2.446, 14.487], [0.858, 4.832, 14.548], [-3.611, 0.164, 14.489], [-2.939, 2.289, 15.627], [-4.586, 4.667, 15.72], [1.208, 7.054, 15.654], [-1.347, 5.181, 15.96], [-5.806, 0.268, 15.728], [0.218, 2.709, 15.866], [0.92, 4.804, 17.046], [-3.63, 0.248, 17.004], [-5.118, 2.503, 17.012], [-2.965, 3.838, 17.497], [-4.902, 6.489, 17.497], [-1.443, 1.577, 17.533]]}}, {"contact_face": "(011)", "contact_strains_percent": [1.9, 1.6], "area_angstrom2": 55.4, "formula": "B77N78Ni24Ti30", "electron_barrier_eV": 3.3, "hole_barrier_eV": 2.48, "interface_energy_J_per_m2": 2.68, "rough_electron_barriers_at_the_semiconductors_upper_and_lower_faces_from_the_field_in_its_middle_eV": [3.39, 3.22], "k_mesh": [4, 4, 1], "largest_force_eV_per_angstrom": 0.163, "relaxation_settled": true, "thickest_mixed_layer_angstrom": 0.3, "contact_atoms": 54, "contact_atoms_over_3.6_angstrom_from_the_semiconductors": 32, "structure_from_the_learned_potential": {"lattice_angstrom": [[-2.555, 7.227, 0.0], [-7.665, 0.0, 0.0], [1.514, -3.193, 30.435]], "species": ["Ti", "Ti", "Ti", "Ti", "Ti", "Ti", "Ni", "Ni", "Ni", "Ni", "Ni", "Ni", "Ti", "Ti", "Ti", "Ti", "Ti", "Ti", "N", "N", "B", "N", "N", "N", "B", "B", "N", "B", "B", "N", "B", "B", "N", "N", "B", "N", "B", "B", "N", "N", "B", "B", "N", "B", "N", "N", "B", "N", "N", "B", "B", "B", "N", "B", "N", "N", "B", "N", "B", "N", "N", "B", "N", "B", "B", "N", "N", "N", "N", "N", "N", "B", "B", "B", "B", "B", "B", "N", "N", "N", "N", "N", "N", "B", "B", "B", "B", "B", "B", "N", "N", "N", "N", "N", "N", "B", "B", "B", "B", "B", "B", "N", "N", "N", "N", "N", "N", "B", "B", "B", "B", "B", "B", "N", "N", "N", "N", "N", "N", "B", "B", "B", "B", "B", "B", "N", "N", "N", "N", "N", "N", "B", "B", "B", "B", "B", "B", "B", "B", "N", "B", "B", "N", "N", "N", "B", "N", "N", "B", "N", "N", "B", "B", "B", "N", "N", "B", "N", "B", "B", "N", "B", "B", "N", "B", "B", "N", "N", "B", "N", "N", "N", "Ti", "B", "Ti", "Ti", "Ti", "Ti", "Ti", "Ni", "Ni", "Ni", "Ni", "Ni", "Ni", "Ti", "Ti", "Ti", "Ti", "Ti", "Ti", "Ni", "Ni", "Ni", "Ni", "Ni", "Ni", "Ti", "Ti", "Ti", "Ti", "Ti", "Ti", "Ni", "Ni", "Ni", "Ni", "Ni", "Ni"], "cartesian_positions_angstrom": [[-1.88, 3.0, -12.98], [-3.783, 0.732, -12.967], [-7.816, 5.302, -12.776], [-4.805, 5.106, -12.767], [-0.567, 0.21, -12.688], [-6.288, 2.485, -12.631], [-6.03, 0.214, -11.66], [-2.445, 5.149, -11.571], [-3.959, 3.166, -11.496], [-2.235, 1.37, -11.088], [-6.234, 6.499, -11.0], [-8.374, 3.5, -10.89], [-6.13, 4.122, -10.244], [-7.645, 1.473, -10.012], [-4.758, 1.451, -10.021], [-3.915, 6.143, -10.009], [-8.665, 5.912, -9.839], [-2.631, 3.411, -9.064], [-3.946, 4.668, -8.386], [-1.249, 0.807, -8.337], [-7.698, 3.688, -8.313], [-6.36, 0.859, -8.302], [-8.896, 4.617, -8.3], [-6.39, 4.461, -8.284], [-7.636, -0.029, -8.231], [-5.088, 3.676, -8.208], [-3.82, 0.916, -8.208], [-2.564, 0.126, -8.149], [-5.067, 0.078, -8.14], [-7.677, 2.673, -7.061], [-3.837, 5.42, -7.044], [-6.384, 5.409, -7.031], [-2.546, 2.652, -7.017], [-5.12, 6.326, -7.016], [-6.38, 1.816, -7.013], [-5.098, 2.697, -7.002], [-8.942, 5.398, -7.009], [-1.284, 1.802, -6.997], [-2.544, 6.299, -7.0], [-7.651, 6.31, -6.987], [-3.815, 1.823, -6.952], [-2.545, 3.597, -5.772], [-3.831, 4.506, -5.768], [-7.667, 3.604, -5.74], [-6.388, 4.507, -5.751], [-8.936, 4.506, -5.746], [-5.105, 3.612, -5.72], [-6.382, 0.9, -5.744], [-1.272, 0.885, -5.742], [-7.66, -0.007, -5.722], [-2.558, 0.004, -5.708], [-5.101, 0.002, -5.7], [-3.833, 0.894, -5.704], [-3.829, 5.414, -4.47], [-7.664, 2.708, -4.471], [-5.109, 6.321, -4.47], [-6.386, 5.415, -4.459], [-5.11, 2.714, -4.458], [-6.385, 1.812, -4.457], [-2.554, 2.714, -4.469], [-2.553, 6.321, -4.466], [-8.941, 5.412, -4.458], [-7.665, 6.32, -4.46], [-1.278, 1.81, -4.458], [-3.829, 1.816, -4.445], [-1.278, 0.903, -3.194], [-8.942, 4.517, -3.194], [-6.387, 0.903, -3.194], [-6.387, 4.517, -3.194], [-3.832, 0.903, -3.194], [-3.832, 4.517, -3.194], [-7.665, 3.613, -3.194], [-5.11, 0.0, -3.194], [-5.11, 3.613, -3.194], [-2.555, 0.0, -3.194], [-2.555, 3.613, -3.194], [0.0, 0.0, -3.194], [-7.665, 2.71, -1.916], [-7.665, 6.323, -1.916], [-5.11, 2.71, -1.916], [-5.11, 6.323, -1.916], [-2.555, 2.71, -1.916], [-2.555, 6.323, -1.916], [-6.387, 5.42, -1.916], [-3.832, 1.807, -1.916], [-3.832, 5.42, -1.916], [-1.278, 1.807, -1.916], [-8.942, 5.42, -1.916], [-6.387, 1.807, -1.916], [-6.387, 4.517, -0.639], [-3.832, 0.903, -0.639], [-3.832, 4.517, -0.639], [-1.278, 0.903, -0.639], [-8.942, 4.517, -0.639], [-6.387, 0.903, -0.639], [-5.11, 7.227, -0.639], [-2.555, 3.613, -0.639], [-2.555, 7.227, -0.639], [-7.665, 3.613, -0.639], [-7.665, 7.227, -0.639], [-5.11, 3.613, -0.639], [-5.11, 6.323, 0.639], [-2.555, 2.71, 0.639], [-2.555, 6.323, 0.639], [-7.665, 2.71, 0.639], [-7.665, 6.323, 0.639], [-5.11, 2.71, 0.639], [-1.278, 1.807, 0.639], [-8.942, 5.42, 0.639], [-6.387, 1.807, 0.639], [-6.387, 5.42, 0.639], [-3.832, 1.807, 0.639], [-3.832, 5.42, 0.639], [-1.278, 0.903, 1.916], [-8.942, 4.517, 1.916], [-6.387, 0.903, 1.916], [-6.387, 4.517, 1.916], [-3.832, 0.903, 1.916], [-3.832, 4.517, 1.916], [-7.665, 3.613, 1.916], [-5.11, 0.0, 1.916], [-5.11, 3.613, 1.916], [-2.555, 0.0, 1.916], [-2.555, 3.613, 1.916], [0.0, 0.0, 1.916], [-7.665, 2.71, 3.194], [-7.665, 6.323, 3.194], [-5.11, 2.71, 3.194], [-5.11, 6.323, 3.194], [-2.555, 2.71, 3.194], [-2.555, 6.323, 3.194], [-6.387, 5.42, 3.194], [-3.832, 1.807, 3.194], [-3.832, 5.42, 3.194], [-1.278, 1.807, 3.194], [-8.942, 5.42, 3.194], [-6.387, 1.807, 3.194], [-7.655, 3.622, 4.446], [-2.556, 3.616, 4.449], [-6.389, 4.524, 4.454], [-5.114, 3.62, 4.454], [0.002, -0.001, 4.453], [-3.828, 4.515, 4.463], [-1.273, 0.901, 4.46], [-3.837, 0.896, 4.473], [-5.107, -0.003, 4.466], [-8.94, 4.527, 4.479], [-6.384, 0.9, 4.477], [-2.548, -0.013, 4.497], [-2.564, 2.696, 5.709], [-7.656, 2.693, 5.721], [-3.833, 1.809, 5.716], [-6.368, 5.437, 5.723], [-1.282, 1.802, 5.717], [-5.104, 6.273, 5.734], [-5.121, 2.695, 5.748], [-3.846, 5.429, 5.733], [-2.554, 6.31, 5.76], [-6.38, 1.805, 5.732], [-8.94, 5.425, 5.763], [-7.646, 6.317, 5.788], [-7.676, 3.663, 6.924], [-7.673, 0.101, 6.923], [-6.404, 4.506, 6.937], [-2.584, 3.612, 6.949], [-5.138, 3.671, 6.972], [-3.847, 4.5, 6.996], [-1.174, 0.984, 6.999], [-5.061, 0.056, 7.012], [-8.967, 4.484, 7.041], [-3.876, 1.006, 7.038], [-6.366, 0.828, 7.056], [-4.978, 6.872, 7.852], [-3.333, 1.905, 8.092], [-1.08, 2.186, 8.63], [-5.49, 1.665, 8.775], [-9.28, 5.986, 8.865], [-6.668, 4.277, 8.894], [-3.783, 3.912, 8.956], [-7.145, 6.697, 9.609], [-3.126, 1.532, 9.998], [-1.5, 4.006, 10.156], [-0.943, 0.214, 10.28], [-5.076, 5.462, 10.308], [-7.16, 2.47, 10.493], [-6.329, 0.408, 11.463], [-4.767, 2.891, 11.496], [-2.956, 5.283, 11.669], [-7.437, 4.85, 11.698], [-3.244, 0.003, 11.895], [-1.55, 2.298, 11.865], [-0.859, 0.196, 12.892], [-6.898, 2.632, 12.923], [-5.201, 4.979, 12.884], [-3.23, 3.485, 13.389], [-8.95, 6.092, 13.386], [-4.856, 1.156, 13.417], [-2.572, 1.372, 14.579], [-8.584, 3.811, 14.476], [-6.732, 6.103, 14.633], [-7.08, 0.96, 14.769], [-5.334, 3.277, 14.785], [-3.582, 5.728, 14.706], [-8.955, 5.956, 15.896], [-4.808, 0.998, 15.927], [-3.076, 3.603, 15.882], [-1.015, 2.112, 16.38], [-7.052, 4.284, 16.342], [-5.175, 6.998, 16.399]]}, "structure_relaxed_in_r2scan": {"lattice_angstrom": [[-2.555, 7.227, 0.0], [-7.665, 0.0, 0.0], [1.488, -3.172, 30.461]], "species": ["Ti", "Ti", "Ti", "Ti", "Ti", "Ti", "Ni", "Ni", "Ni", "Ni", "Ni", "Ni", "Ti", "Ti", "Ti", "Ti", "Ti", "Ti", "N", "N", "B", "N", "N", "N", "B", "B", "N", "B", "B", "N", "B", "B", "N", "N", "B", "N", "B", "B", "N", "N", "B", "B", "N", "B", "N", "N", "B", "N", "N", "B", "B", "B", "N", "B", "N", "N", "B", "N", "B", "N", "N", "B", "N", "B", "B", "N", "N", "N", "N", "N", "N", "B", "B", "B", "B", "B", "B", "N", "N", "N", "N", "N", "N", "B", "B", "B", "B", "B", "B", "N", "N", "N", "N", "N", "N", "B", "B", "B", "B", "B", "B", "N", "N", "N", "N", "N", "N", "B", "B", "B", "B", "B", "B", "N", "N", "N", "N", "N", "N", "B", "B", "B", "B", "B", "B", "N", "N", "N", "N", "N", "N", "B", "B", "B", "B", "B", "B", "B", "B", "N", "B", "B", "N", "N", "N", "B", "N", "N", "B", "N", "N", "B", "B", "B", "N", "N", "B", "N", "B", "B", "N", "B", "B", "N", "B", "B", "N", "N", "B", "N", "N", "N", "Ti", "B", "Ti", "Ti", "Ti", "Ti", "Ti", "Ni", "Ni", "Ni", "Ni", "Ni", "Ni", "Ti", "Ti", "Ti", "Ti", "Ti", "Ti", "Ni", "Ni", "Ni", "Ni", "Ni", "Ni", "Ti", "Ti", "Ti", "Ti", "Ti", "Ti", "Ni", "Ni", "Ni", "Ni", "Ni", "Ni"], "cartesian_positions_angstrom": [[-1.921, 3.041, -12.964], [-3.787, 0.722, -12.913], [-7.818, 5.334, -12.779], [-4.77, 5.064, -12.71], [-0.576, 0.214, -12.725], [-6.312, 2.468, -12.602], [-6.031, 0.198, -11.66], [-2.438, 5.224, -11.584], [-3.84, 3.175, -11.43], [-2.225, 1.276, -11.073], [-6.28, 6.431, -11.019], [-8.448, 3.485, -10.898], [-6.178, 4.05, -10.261], [-7.618, 1.449, -10.042], [-4.781, 1.487, -10.038], [-3.954, 6.098, -9.978], [-8.618, 5.897, -9.824], [-2.658, 3.405, -9.019], [-3.952, 4.692, -8.357], [-1.255, 0.799, -8.357], [-7.72, 3.683, -8.328], [-6.365, 0.862, -8.317], [-8.898, 4.61, -8.277], [-6.408, 4.462, -8.31], [-7.639, -0.01, -8.218], [-5.077, 3.657, -8.277], [-3.814, 0.932, -8.229], [-2.571, 0.138, -8.15], [-5.056, 0.068, -8.184], [-7.681, 2.681, -7.073], [-3.836, 5.439, -7.043], [-6.388, 5.413, -7.057], [-2.552, 2.671, -7.014], [-5.128, 6.341, -7.022], [-6.382, 1.825, -7.041], [-5.103, 2.716, -7.021], [-8.953, 5.413, -7.016], [-1.29, 1.818, -7.011], [-2.549, 6.315, -6.999], [-7.649, 6.315, -7.014], [-3.824, 1.836, -6.981], [-2.549, 3.615, -5.777], [-3.834, 4.517, -5.764], [-7.67, 3.612, -5.759], [-6.392, 4.51, -5.761], [-8.937, 4.513, -5.744], [-5.111, 3.621, -5.748], [-6.387, 0.91, -5.752], [-1.275, 0.898, -5.746], [-7.663, 0.002, -5.73], [-2.568, 0.014, -5.722], [-5.106, 0.007, -5.728], [-3.842, 0.908, -5.715], [-3.833, 5.416, -4.476], [-7.664, 2.708, -4.478], [-5.112, 6.322, -4.473], [-6.388, 5.414, -4.475], [-5.108, 2.716, -4.468], [-6.384, 1.812, -4.47], [-2.554, 2.714, -4.472], [-2.553, 6.318, -4.466], [-8.94, 5.416, -4.467], [-7.662, 6.321, -4.469], [-1.28, 1.811, -4.467], [-3.83, 1.813, -4.457], [-1.278, 0.903, -3.194], [-8.942, 4.517, -3.194], [-6.387, 0.903, -3.194], [-6.387, 4.517, -3.194], [-3.832, 0.903, -3.194], [-3.832, 4.517, -3.194], [-7.665, 3.613, -3.194], [-5.11, 0.0, -3.194], [-5.11, 3.613, -3.194], [-2.555, 0.0, -3.194], [-2.555, 3.613, -3.194], [0.0, 0.0, -3.194], [-7.665, 2.71, -1.916], [-7.665, 6.323, -1.916], [-5.11, 2.71, -1.916], [-5.11, 6.323, -1.916], [-2.555, 2.71, -1.916], [-2.555, 6.323, -1.916], [-6.387, 5.42, -1.916], [-3.832, 1.807, -1.916], [-3.832, 5.42, -1.916], [-1.278, 1.807, -1.916], [-8.942, 5.42, -1.916], [-6.387, 1.807, -1.916], [-6.387, 4.517, -0.639], [-3.832, 0.903, -0.639], [-3.832, 4.517, -0.639], [-1.278, 0.903, -0.639], [-8.942, 4.517, -0.639], [-6.387, 0.903, -0.639], [-5.11, 7.227, -0.639], [-2.555, 3.613, -0.639], [-2.555, 7.227, -0.639], [-7.665, 3.613, -0.639], [-7.665, 7.227, -0.639], [-5.11, 3.613, -0.639], [-5.11, 6.323, 0.639], [-2.555, 2.71, 0.639], [-2.555, 6.323, 0.639], [-7.665, 2.71, 0.639], [-7.665, 6.323, 0.639], [-5.11, 2.71, 0.639], [-1.278, 1.807, 0.639], [-8.942, 5.42, 0.639], [-6.387, 1.807, 0.639], [-6.387, 5.42, 0.639], [-3.832, 1.807, 0.639], [-3.832, 5.42, 0.639], [-1.278, 0.903, 1.916], [-8.942, 4.517, 1.916], [-6.387, 0.903, 1.916], [-6.387, 4.517, 1.916], [-3.832, 0.903, 1.916], [-3.832, 4.517, 1.916], [-7.665, 3.613, 1.916], [-5.11, 0.0, 1.916], [-5.11, 3.613, 1.916], [-2.555, 0.0, 1.916], [-2.555, 3.613, 1.916], [0.0, 0.0, 1.916], [-7.665, 2.71, 3.194], [-7.665, 6.323, 3.194], [-5.11, 2.71, 3.194], [-5.11, 6.323, 3.194], [-2.555, 2.71, 3.194], [-2.555, 6.323, 3.194], [-6.387, 5.42, 3.194], [-3.832, 1.807, 3.194], [-3.832, 5.42, 3.194], [-1.278, 1.807, 3.194], [-8.942, 5.42, 3.194], [-6.387, 1.807, 3.194], [-7.658, 3.623, 4.458], [-2.556, 3.62, 4.455], [-6.389, 4.517, 4.46], [-5.114, 3.618, 4.467], [-0.011, 0.003, 4.464], [-3.83, 4.509, 4.468], [-1.284, 0.906, 4.47], [-3.835, 0.901, 4.477], [-5.108, 0.007, 4.47], [-8.94, 4.525, 4.471], [-6.39, 0.902, 4.484], [-2.551, -0.01, 4.505], [-2.566, 2.712, 5.724], [-7.657, 2.714, 5.741], [-3.834, 1.814, 5.73], [-6.36, 5.437, 5.745], [-1.285, 1.818, 5.743], [-5.098, 6.287, 5.74], [-5.121, 2.694, 5.768], [-3.842, 5.435, 5.744], [-2.564, 6.327, 5.734], [-6.396, 1.814, 5.752], [-8.95, 5.43, 5.76], [-7.646, 6.322, 5.776], [-7.673, 3.673, 6.959], [-7.722, 0.074, 6.967], [-6.38, 4.522, 6.974], [-2.572, 3.644, 6.95], [-5.127, 3.659, 7.009], [-3.852, 4.515, 7.028], [-1.179, 1.018, 7.014], [-5.081, 0.058, 6.967], [-8.966, 4.518, 7.027], [-3.882, 0.986, 7.056], [-6.376, 0.798, 7.095], [-4.94, 6.857, 7.821], [-3.377, 1.874, 8.118], [-1.098, 2.187, 8.685], [-5.554, 1.625, 8.801], [-9.352, 6.059, 8.711], [-6.664, 4.315, 8.937], [-3.718, 3.905, 9.0], [-7.208, 6.646, 9.793], [-3.236, 1.516, 10.037], [-1.395, 4.145, 10.168], [-0.972, 0.223, 10.327], [-5.08, 5.381, 10.398], [-7.155, 2.487, 10.514], [-6.37, 0.398, 11.474], [-4.804, 2.883, 11.558], [-2.981, 5.281, 11.698], [-7.432, 4.836, 11.813], [-3.212, -0.01, 11.909], [-1.609, 2.368, 11.808], [-0.911, 0.236, 12.937], [-6.953, 2.606, 12.966], [-5.224, 5.0, 12.95], [-3.242, 3.486, 13.43], [-8.998, 6.082, 13.425], [-4.866, 1.138, 13.441], [-2.593, 1.377, 14.623], [-8.628, 3.822, 14.51], [-6.797, 6.13, 14.672], [-7.072, 0.943, 14.786], [-5.368, 3.276, 14.823], [-3.608, 5.718, 14.758], [-8.996, 5.996, 15.946], [-4.806, 1.046, 15.977], [-3.138, 3.556, 15.928], [-1.001, 2.124, 16.392], [-7.082, 4.324, 16.373], [-5.211, 6.968, 16.464]]}}, {"contact_face": "(001)", "contact_strains_percent": [5.0, 1.6], "area_angstrom2": 36.9, "formula": "B64N64Ni18Ti18", "electron_barrier_eV": 2.94, "hole_barrier_eV": 2.84, "interface_energy_J_per_m2": 2.89, "k_mesh": [6, 4, 1], "largest_force_eV_per_angstrom": 0.294, "relaxation_settled": true, "thickest_mixed_layer_angstrom": 0.0, "contact_atoms": 36, "contact_atoms_over_3.6_angstrom_from_the_semiconductors": 24, "structure_from_the_learned_potential": {"lattice_angstrom": [[5.11, 0.0, 0.0], [0.0, 7.227, 0.0], [-1.278, 1.804, 33.992]], "species": ["Ti", "Ti", "Ti", "Ni", "Ni", "Ni", "Ni", "Ni", "Ti", "Ni", "Ti", "Ti", "N", "N", "B", "B", "N", "N", "B", "B", "N", "B", "N", "N", "B", "B", "B", "N", "N", "N", "N", "B", "B", "B", "N", "B", "B", "B", "B", "N", "N", "B", "N", "N", "B", "B", "B", "B", "N", "N", "N", "N", "N", "N", "N", "N", "B", "B", "B", "B", "N", "N", "N", "N", "B", "B", "B", "B", "N", "N", "N", "N", "B", "B", "B", "B", "N", "N", "N", "N", "B", "B", "B", "B", "N", "N", "N", "N", "B", "B", "B", "B", "N", "N", "N", "N", "B", "B", "B", "B", "B", "B", "N", "B", "N", "B", "N", "N", "N", "N", "N", "B", "B", "N", "B", "B", "B", "B", "B", "B", "N", "N", "N", "N", "N", "B", "B", "B", "B", "N", "N", "N", "B", "B", "N", "N", "B", "B", "N", "N", "Ti", "Ti", "Ni", "Ti", "Ni", "Ni", "Ni", "Ni", "Ni", "Ti", "Ti", "Ti", "Ti", "Ti", "Ti", "Ni", "Ni", "Ni", "Ni", "Ni", "Ni", "Ti", "Ti", "Ti"], "cartesian_positions_angstrom": [[3.855, 3.431, -13.806], [2.189, 5.856, -13.761], [0.691, 1.149, -13.758], [3.39, 0.898, -13.317], [1.17, 3.629, -13.208], [4.698, 5.835, -13.172], [1.417, 7.21, -11.82], [2.611, 4.862, -11.505], [2.482, 2.377, -11.511], [5.065, 1.957, -11.437], [0.056, 4.437, -11.232], [3.891, 7.04, -11.176], [5.098, 6.215, -9.597], [5.107, 2.736, -9.556], [1.341, 5.488, -9.538], [3.842, 1.878, -9.537], [2.53, 2.65, -9.523], [2.589, 6.328, -9.51], [3.796, 5.43, -9.47], [1.236, 1.886, -9.473], [1.259, 0.867, -8.325], [-0.002, 7.193, -8.303], [1.289, 4.503, -8.302], [3.845, 0.882, -8.318], [0.003, 3.622, -8.281], [2.547, 3.594, -8.287], [2.562, 0.006, -8.279], [3.82, 4.469, -8.287], [0.001, 2.709, -7.018], [-0.003, 6.309, -7.025], [2.553, 2.69, -7.017], [1.271, 1.794, -7.002], [1.284, 5.417, -6.999], [3.84, 1.797, -7.008], [2.555, 6.32, -7.004], [3.826, 5.409, -6.998], [0.002, -0.006, -5.736], [2.555, 3.605, -5.733], [0.0, 3.617, -5.731], [3.838, 0.9, -5.747], [1.275, 0.896, -5.744], [2.557, 0.002, -5.733], [1.279, 4.507, -5.743], [3.829, 4.511, -5.739], [1.277, 1.805, -4.465], [3.835, 5.423, -4.463], [3.836, 1.804, -4.464], [1.282, 5.42, -4.468], [2.556, 2.701, -4.468], [5.114, 6.32, -4.469], [2.556, 6.324, -4.468], [-0.001, 2.706, -4.471], [3.832, 4.517, -3.194], [3.832, 0.903, -3.194], [1.278, 4.517, -3.194], [1.278, 0.903, -3.194], [0.0, 0.0, -3.194], [0.0, 3.613, -3.194], [2.555, 0.0, -3.194], [2.555, 3.613, -3.194], [0.0, 6.323, -1.916], [0.0, 2.71, -1.916], [2.555, 6.323, -1.916], [2.555, 2.71, -1.916], [1.278, 1.807, -1.916], [1.278, 5.42, -1.916], [3.832, 1.807, -1.916], [3.832, 5.42, -1.916], [1.278, 0.903, -0.639], [1.278, 4.517, -0.639], [3.832, 0.903, -0.639], [3.832, 4.517, -0.639], [2.555, 3.613, -0.639], [2.555, 7.227, -0.639], [5.11, 3.613, -0.639], [5.11, 7.227, -0.639], [2.555, 2.71, 0.639], [2.555, 6.323, 0.639], [0.0, 2.71, 0.639], [0.0, 6.323, 0.639], [3.832, 5.42, 0.639], [3.832, 1.807, 0.639], [1.278, 5.42, 0.639], [1.278, 1.807, 0.639], [3.832, 4.517, 1.916], [3.832, 0.903, 1.916], [1.278, 4.517, 1.916], [1.278, 0.903, 1.916], [0.0, 0.0, 1.916], [0.0, 3.613, 1.916], [2.555, 0.0, 1.916], [2.555, 3.613, 1.916], [0.0, 6.323, 3.194], [0.0, 2.71, 3.194], [2.555, 6.323, 3.194], [2.555, 2.71, 3.194], [1.278, 1.807, 3.194], [1.278, 5.42, 3.194], [3.832, 1.807, 3.194], [3.832, 5.42, 3.194], [2.554, 3.617, 4.461], [0.0, 0.002, 4.463], [3.835, 4.515, 4.475], [0.007, 3.618, 4.464], [1.277, 0.901, 4.471], [2.559, 0.005, 4.464], [1.278, 4.519, 4.465], [3.835, 0.905, 4.471], [2.556, 2.71, 5.738], [2.556, 6.325, 5.748], [5.116, 2.708, 5.74], [1.282, 1.804, 5.735], [1.276, 5.424, 5.728], [5.108, 6.324, 5.744], [3.835, 5.424, 5.739], [3.836, 1.812, 5.734], [2.551, 3.611, 6.992], [0.012, 3.619, 6.998], [5.106, 0.002, 6.999], [2.561, 0.003, 7.011], [1.284, 4.527, 7.008], [1.277, 0.893, 7.016], [3.834, 0.908, 7.02], [3.832, 4.505, 7.021], [2.543, 2.679, 8.284], [3.837, 1.83, 8.276], [1.271, 1.799, 8.283], [1.286, 5.444, 8.279], [3.835, 5.393, 8.296], [0.015, 2.71, 8.299], [2.575, 6.302, 8.308], [5.092, 6.296, 8.32], [2.519, 3.64, 9.469], [5.067, 0.088, 9.468], [1.314, 4.543, 9.505], [1.257, 0.847, 9.514], [2.564, 0.069, 9.529], [0.07, 3.695, 9.536], [3.825, 0.936, 9.548], [3.824, 4.422, 9.592], [2.609, 5.244, 11.172], [3.895, 2.645, 11.225], [3.793, 0.159, 11.425], [1.21, 0.576, 11.503], [1.342, 3.063, 11.513], [0.137, 5.41, 11.823], [3.417, 4.035, 13.168], [5.003, 1.826, 13.2], [2.11, 6.328, 13.31], [4.52, 6.574, 13.758], [0.908, 4.056, 13.758], [2.578, 1.632, 13.798], [0.098, 1.675, 15.703], [1.839, 6.486, 15.734], [3.499, 4.071, 15.668], [2.671, 1.65, 16.248], [4.388, 6.474, 16.255], [0.945, 4.094, 16.237], [0.947, 0.478, 17.752], [2.663, 5.269, 17.74], [4.388, 2.857, 17.733], [3.5, 0.456, 18.323], [0.092, 5.285, 18.286], [1.84, 2.869, 18.252]]}, "structure_relaxed_in_r2scan": {"lattice_angstrom": [[5.11, 0.0, 0.0], [0.0, 7.227, 0.0], [-1.299, 1.824, 33.923]], "species": ["Ti", "Ti", "Ti", "Ni", "Ni", "Ni", "Ni", "Ni", "Ti", "Ni", "Ti", "Ti", "N", "N", "B", "B", "N", "N", "B", "B", "N", "B", "N", "N", "B", "B", "B", "N", "N", "N", "N", "B", "B", "B", "N", "B", "B", "B", "B", "N", "N", "B", "N", "N", "B", "B", "B", "B", "N", "N", "N", "N", "N", "N", "N", "N", "B", "B", "B", "B", "N", "N", "N", "N", "B", "B", "B", "B", "N", "N", "N", "N", "B", "B", "B", "B", "N", "N", "N", "N", "B", "B", "B", "B", "N", "N", "N", "N", "B", "B", "B", "B", "N", "N", "N", "N", "B", "B", "B", "B", "B", "B", "N", "B", "N", "B", "N", "N", "N", "N", "N", "B", "B", "N", "B", "B", "B", "B", "B", "B", "N", "N", "N", "N", "N", "B", "B", "B", "B", "N", "N", "N", "B", "B", "N", "N", "B", "B", "N", "N", "Ti", "Ti", "Ni", "Ti", "Ni", "Ni", "Ni", "Ni", "Ni", "Ti", "Ti", "Ti", "Ti", "Ti", "Ti", "Ni", "Ni", "Ni", "Ni", "Ni", "Ni", "Ti", "Ti", "Ti"], "cartesian_positions_angstrom": [[3.859, 3.505, -13.773], [2.212, 5.94, -13.758], [0.677, 1.24, -13.687], [3.375, 1.017, -13.252], [1.153, 3.758, -13.231], [4.711, 5.906, -13.168], [1.437, 7.285, -11.797], [2.675, 4.906, -11.592], [2.464, 2.498, -11.497], [5.036, 2.004, -11.384], [0.077, 4.519, -11.19], [3.898, 7.076, -11.177], [5.095, 6.222, -9.597], [5.107, 2.757, -9.545], [1.35, 5.497, -9.556], [3.844, 1.905, -9.525], [2.534, 2.669, -9.519], [2.591, 6.361, -9.526], [3.788, 5.442, -9.493], [1.234, 1.884, -9.497], [1.259, 0.886, -8.327], [0.003, 7.208, -8.326], [1.293, 4.53, -8.3], [3.854, 0.898, -8.325], [0.009, 3.653, -8.298], [2.548, 3.619, -8.295], [2.565, 0.027, -8.304], [3.825, 4.497, -8.291], [0.004, 2.712, -7.029], [0.001, 6.321, -7.034], [2.556, 2.697, -7.022], [1.275, 1.805, -7.019], [1.286, 5.427, -7.017], [3.842, 1.805, -7.022], [2.562, 6.329, -7.01], [3.831, 5.421, -7.014], [0.003, -0.008, -5.747], [2.552, 3.601, -5.742], [0.002, 3.611, -5.748], [3.842, 0.9, -5.746], [1.274, 0.9, -5.75], [2.558, 0.005, -5.748], [1.28, 4.513, -5.742], [3.828, 4.509, -5.746], [1.276, 1.804, -4.471], [3.832, 5.416, -4.471], [3.84, 1.807, -4.469], [1.284, 5.421, -4.469], [2.557, 2.701, -4.465], [5.11, 6.318, -4.467], [2.56, 6.328, -4.471], [0.004, 2.712, -4.468], [3.832, 4.517, -3.194], [3.832, 0.903, -3.194], [1.278, 4.517, -3.194], [1.278, 0.903, -3.194], [0.0, 0.0, -3.194], [0.0, 3.613, -3.194], [2.555, 0.0, -3.194], [2.555, 3.613, -3.194], [0.0, 6.323, -1.916], [0.0, 2.71, -1.916], [2.555, 6.323, -1.916], [2.555, 2.71, -1.916], [1.278, 1.807, -1.916], [1.278, 5.42, -1.916], [3.832, 1.807, -1.916], [3.832, 5.42, -1.916], [1.278, 0.903, -0.639], [1.278, 4.517, -0.639], [3.832, 0.903, -0.639], [3.832, 4.517, -0.639], [2.555, 3.613, -0.639], [2.555, 7.227, -0.639], [5.11, 3.613, -0.639], [5.11, 7.227, -0.639], [2.555, 2.71, 0.639], [2.555, 6.323, 0.639], [0.0, 2.71, 0.639], [0.0, 6.323, 0.639], [3.832, 5.42, 0.639], [3.832, 1.807, 0.639], [1.278, 5.42, 0.639], [1.278, 1.807, 0.639], [3.832, 4.517, 1.916], [3.832, 0.903, 1.916], [1.278, 4.517, 1.916], [1.278, 0.903, 1.916], [0.0, 0.0, 1.916], [0.0, 3.613, 1.916], [2.555, 0.0, 1.916], [2.555, 3.613, 1.916], [0.0, 6.323, 3.194], [0.0, 2.71, 3.194], [2.555, 6.323, 3.194], [2.555, 2.71, 3.194], [1.278, 1.807, 3.194], [1.278, 5.42, 3.194], [3.832, 1.807, 3.194], [3.832, 5.42, 3.194], [2.556, 3.614, 4.467], [0.0, -0.001, 4.469], [3.833, 4.517, 4.473], [0.001, 3.613, 4.47], [1.277, 0.902, 4.469], [2.557, 0.001, 4.471], [1.279, 4.518, 4.469], [3.836, 0.904, 4.468], [2.555, 2.712, 5.744], [2.559, 6.326, 5.752], [5.114, 2.711, 5.747], [1.279, 1.802, 5.746], [1.278, 5.426, 5.743], [5.106, 6.323, 5.75], [3.832, 5.419, 5.752], [3.835, 1.81, 5.743], [2.545, 3.618, 7.016], [0.009, 3.622, 7.023], [5.102, -0.002, 7.023], [2.565, 0.003, 7.028], [1.278, 4.531, 7.009], [1.276, 0.889, 7.019], [3.836, 0.911, 7.023], [3.831, 4.51, 7.029], [2.536, 2.687, 8.288], [3.835, 1.846, 8.298], [1.264, 1.803, 8.296], [1.289, 5.442, 8.311], [3.836, 5.397, 8.323], [0.013, 2.719, 8.301], [2.577, 6.313, 8.325], [5.094, 6.301, 8.328], [2.512, 3.633, 9.493], [5.067, 0.073, 9.498], [1.313, 4.548, 9.53], [1.258, 0.856, 9.52], [2.568, 0.094, 9.525], [0.072, 3.686, 9.557], [3.83, 0.948, 9.545], [3.819, 4.414, 9.598], [2.618, 5.265, 11.179], [3.909, 2.709, 11.191], [3.756, 0.194, 11.385], [1.186, 0.687, 11.498], [1.396, 3.095, 11.594], [0.155, 5.474, 11.799], [3.428, 4.096, 13.17], [4.982, 1.947, 13.231], [2.092, 6.434, 13.254], [4.504, 6.659, 13.688], [0.927, 4.131, 13.759], [2.576, 1.697, 13.776], [0.145, 1.658, 15.704], [1.917, 6.471, 15.694], [3.572, 4.07, 15.646], [2.726, 1.652, 16.208], [4.463, 6.468, 16.201], [1.031, 4.065, 16.217], [1.031, 0.451, 17.709], [2.726, 5.265, 17.718], [4.462, 2.854, 17.725], [3.568, 0.459, 18.28], [0.143, 5.274, 18.222], [1.915, 2.861, 18.232]]}}], "notes_on_the_results": {"notes": ["the search could add or remove atoms at the chemical potentials given, as if from a reservoir, and the interface energy includes what that gained; had the two crystals been their only source, with pure elements left over, the same cells would give 3.11 J/m², or less if those elements reacted in turn"]}, "run_times": ["structure search with the learned potential PET-MAD, 3 runs (164 to 233 atoms): 1,117 to 1,675 s each on 16 vCPUs (AMD EPYC).", "r²SCAN relaxation in our DFT code, 3 runs (164 to 233 atoms): 509 to 528 s each on 16 vCPUs (AMD EPYC).", "r²SCAN single point in our DFT code (233 atoms): 1,973 s on 16 vCPUs (Intel Xeon).", "r²SCAN single point in our DFT code, 2 runs (164 to 209 atoms): 182 to 237 s each on 16 vCPUs (Intel Xeon)."]}